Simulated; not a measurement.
{"formula": "As2Te3", "space_group": "R-3m", "property": "Raman spectrum", "method": {"name": "harmonic modes at Γ, from force constants by displacements in r²SCAN+rVV10, and Born charges and Raman tensors by perturbation theory in r²SCAN, with Placzek's formula for a powder's areas at 532 nm and 300 K, off resonance", "program": "The DFT code, with our own scripts for the modes, their symmetries and their areas", "known_error": "In our tests on 40 insulators, half of 110 measured Raman lines were met within 1.4%, and nine in ten within 7%."}, "notes": ["Strongest means of largest area. Widths aren't calculated, and a narrow line may stand taller.", "Only a few kinds of bond are examined in naming a mode's motion, so it may also stretch others.", "Wavevectors q are in the reciprocal axes of the conventional cell.", "The values leave out spin–orbit coupling.", "The remaining notes are on the crystal's structure and ground state.", "A real form can lie above another if it is made at high pressure or temperature. DFT can also misrank two forms, as r²SCAN puts rutile above anatase, and hcp Co above bcc."], "caution": "Some of these results are doubtful; see the notes after them.", "values": {"lines_allowed_by_symmetry": 4, "strongest_line_cm-1": null, "strongest_line_percent_of_area": null, "strongest_line_efficiency_1e-9_per_cm_per_sr": null, "total_efficiency_1e-9_per_cm_per_sr": null, "lines": [{"frequency_cm-1": 56, "symmetry": "Eg", "area_percent_of_strongest": null, "kinetic_energy_and_motion": "Te 57%, As 43%"}, {"frequency_cm-1": 78, "symmetry": "A1g", "area_percent_of_strongest": null, "kinetic_energy_and_motion": "Te 75%, As 25%"}, {"frequency_cm-1": 134, "symmetry": "Eg", "area_percent_of_strongest": null, "kinetic_energy_and_motion": "As 57%, Te 43%; stretches As–Te"}, {"frequency_cm-1": 206, "symmetry": "A1g", "area_percent_of_strongest": null, "kinetic_energy_and_motion": "As 75%, Te 25%; stretches As–Te"}], "optical_modes_by_where_symmetry_allows_them": {"Raman": "2A1g + 2Eg", "infrared": "2A2u + 2Eu"}, "mean_electronic_permittivity": 49.39}, "structure": {"cell": {"a": 4.048, "c": 29.965}, "sites": [["As", "6c", 0, 0, 0.3949], ["Te", "3a", 0, 0, 0], ["Te", "6c", 0, 0, 0.2188]], "relaxed_in": "r²SCAN+rVV10", "starting_structure": "a calculated one from the Materials Project"}, "ground_state": {"method": "r²SCAN+rVV10", "program": "dft", "energy_above_hull_meV_per_atom": 17, "magnetic_order": "none"}, "notes_on_the_results": {"notes": ["In r²SCAN+rVV10 the crystal has almost no gap, so any laser would be in resonance.", "In r²SCAN+rVV10 the least direct gap is only 0.34 eV, under our limit of 0.7 eV, below which a response of third order depends strongly on the gap, and may not be converged. So the lines' areas are unsettled, and nothing that rests on them counts as a value.", "By the unsettled areas, the line of largest area, at 134 cm⁻¹ and of symmetry Eg, has an efficiency of 6973727 × 10⁻⁹ per cm and steradian, and 72% of the area of all the lines. Together, they have 9739402 × 10⁻⁹ per cm and steradian.", "With a least direct gap of only 0.34 eV in r²SCAN+rVV10, the Raman strengths are rough, and in our test a gap of 1.2 eV gave ZnO the wrong strongest line. They grow fast as a gap narrows, so any error in the gap shows in them, and a laser of 2.33 eV that is near the real gap, or above it, gives other strengths, by resonance.", "The lowest frequency is too near zero to tell whether the crystal would distort, since for such a vibration a real one under 20 cm⁻¹ can't be told from an imaginary one.", "The polar mode at 15 cm⁻¹ is so soft that a small error in the forces would move it far.", "Its harmonic spectrum, by frozen waves, has a mode of 25i cm⁻¹ at q = (1/2, 0, 1/2), so the crystal may distort at 0 K, and all of this is for the undistorted structure.", "The remaining notes are on the crystal's structure and ground state.", "The crystal lies 17 meV per atom above another structure of this formula, a measured one (COD 9017478) in space group C2/m, whose strongest bonds, judged by their lengths, form chains.", "In r²SCAN+rVV10, a gap as narrow as this crystal's is often half the real one, or less."]}, "run_times": {"this_property": ["r²SCAN+rVV10 finite-difference Γ-point phonons with their ground state (5 atoms, 338 k-points): 4 s on one H100 GPU.", "r²SCAN+rVV10 finite-difference Γ-point phonons with their ground state (5 atoms, 1,250 k-points): 61 s on 16 vCPUs (AMD EPYC).", "r²SCAN DFPT permittivity and Born charges with their ground state (5 atoms, 338 k-points, 800-point k-mesh for the density and further k-points of its own for the field's response): 65 s on 16 vCPUs (Intel Xeon).", "r²SCAN DFPT Raman tensors and χ⁽²⁾ with their ground state (5 atoms, 6×6×6 k-mesh, 18×18×18 k-mesh for the density and further k-points of its own for the field's response): 8.4 min on 16 vCPUs (AMD EPYC).", "Together these used 2.8 vCPU-hours and 4 s of an H100."]}}